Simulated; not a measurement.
{"material": "amorphous Si₄₀Y₃₂Al₂₈ oxynitride with 13% N", "nominal_atomic_percent": {"Al": 10.78, "N": 7.99, "O": 53.49, "Si": 15.41, "Y": 12.33}, "how_its_cells_were_made": "The learned potential PET-MAD-S 1.6 cooled 6 melts of about 100 atoms (starting temperature 3800 to 4300 K) at 83 to 94 K/ps, with its pressure corrected to DFT's, to 45% of their starting temperature, and then to 300 K in a few ps. VASP, in r²SCAN+rVV10 without spin, then relaxed each glass's atoms and volume at 0 K. Springs kept the hot anions from pairing. So fast a quench leaves more disorder than a real glass has, and the composition may really crystallise or unmix.", "cell": "Number 4 of 6. One cell's values scatter about the glass's.", "atoms_in_the_cell": {"Al": 10, "N": 8, "O": 53, "Si": 16, "Y": 12}, "structure": {"method": "A learned potential's quench, last relaxed in r²SCAN+rVV10 by our DFT code.", "cubic_cell_side_angstrom": 10.793, "positions_angstrom": {"Al": [[4.22, 7.08, 8.32], [0.75, 8.66, 1.7], [0.67, 7.4, 4.18], [10.38, 5.59, 1.58], [2.57, 5.82, 2.53], [8.67, 10.32, 6.19], [1.1, 4.01, 7.54], [0.29, 10.52, 4.11], [4.61, 9.74, 6.88], [1.47, 4.18, 0.05]], "N": [[7.24, 4.63, 9.38], [9.25, 5.65, 0.1], [2.97, 7.07, 6.9], [5.06, 2.22, 1.67], [1.54, 0.92, 4.63], [3.15, 1.17, 9.14], [4.99, 2.96, 8.94], [3.02, 3.22, 0.34]], "O": [[4.94, 5.53, 8.09], [1.23, 0.68, 1.29], [0.95, 9.08, 3.4], [6.14, 7.7, 3.75], [1.29, 4.82, 1.78], [7.44, 9.87, 1.54], [10.24, 6.25, 4.88], [7.69, 2.16, 1.96], [6.49, 3.24, 3.96], [10.33, 4.53, 8.26], [4.0, 1.61, 5.09], [3.31, 7.22, 1.87], [4.99, 8.72, 8.26], [9.54, 3.64, 5.09], [0.49, 2.56, 6.8], [2.89, 9.77, 6.47], [1.24, 9.09, 8.14], [4.42, 5.4, 5.1], [5.68, 0.6, 10.1], [8.37, 10.19, 9.86], [2.02, 8.96, 0.5], [0.32, 7.05, 2.33], [9.83, 6.95, 8.54], [10.51, 0.52, 8.9], [6.73, 7.39, 6.51], [9.56, 10.66, 3.02], [10.24, 10.78, 5.62], [8.95, 9.23, 7.5], [6.7, 3.64, 7.01], [5.44, 9.49, 5.36], [4.59, 9.21, 0.74], [6.47, 0.78, 3.74], [6.75, 4.96, 1.2], [2.15, 3.81, 8.89], [7.02, 7.23, 10.47], [0.89, 5.71, 10.15], [0.73, 8.19, 5.78], [7.79, 5.65, 4.85], [0.18, 2.96, 0.17], [3.97, 4.71, 2.47], [10.05, 9.15, 0.89], [8.32, 2.04, 9.33], [1.98, 4.62, 6.12], [10.56, 2.34, 2.78], [3.64, 7.19, 9.98], [9.38, 4.86, 2.8], [5.29, 0.51, 7.43], [2.75, 2.51, 3.0], [2.16, 6.32, 4.22], [9.52, 0.89, 0.66], [8.01, 9.08, 5.06], [8.03, 1.22, 6.14], [3.66, 10.77, 2.9]], "Si": [[3.41, 8.04, 0.5], [4.85, 1.19, 8.85], [3.01, 5.87, 5.67], [5.97, 4.35, 8.32], [3.74, 3.22, 1.86], [0.1, 1.81, 1.28], [9.0, 10.23, 1.54], [1.94, 8.42, 6.83], [6.27, 2.1, 2.78], [7.51, 5.71, 10.72], [3.04, 1.09, 3.92], [10.2, 5.68, 9.49], [3.32, 2.86, 9.5], [6.56, 8.3, 5.23], [9.2, 5.1, 4.35], [9.18, 0.78, 9.77]], "Y": [[8.89, 7.26, 6.53], [10.22, 8.95, 9.27], [5.61, 9.68, 2.87], [1.02, 3.09, 4.55], [5.91, 1.98, 5.79], [8.81, 3.07, 7.43], [5.97, 5.44, 3.53], [8.73, 1.83, 3.9], [6.4, 9.19, 10.07], [1.24, 0.5, 7.13], [3.22, 0.37, 0.63], [6.75, 2.88, 0.04]]}}, "density": {"method": "The volume that VASP's r²SCAN+rVV10 gave after the learned potential's quench.", "known_error": "It was 4% from the measured density (root mean square) in 45 oxide glasses and dense films.", "g_per_cm3": 3.63}, "thermal_conductivity": {"method": "Calculated by the harmonic theory of Allen and Feldman, in r²SCAN+rVV10 without spin, by our plane-wave PAW DFT code. That relaxed the cell's atoms again at its volume, to 0.003 eV/Å, and found its force constants by perturbation theory, at 500 eV and Γ. They were interpolated to 4×4×4 wavevectors, with the long-ranged forces of the Born charges. A mode's diffusivity sums its couplings to the others by the heat flux, and we gave that sum's delta function a Gaussian's standard deviation of 1.4 meV, which is four spacings of the lower half of the modes. The modes have Bose–Einstein statistics, and the structure is frozen at every temperature. Anharmonicity, the long free paths of sound waves, any electrons' heat and a film's interfaces are left out.", "known_error": "It usually reads low, and it failed its check on films. For about 55 bulk oxide glasses at room temperature, it gave a median 0.8 of the measured value, and 0.65 to 1.1 for eight in ten. About a quarter of those were measured as diffusivities, which we multiplied by our own heat capacities. For 19 oxide and nitride films the median was 0.8 too, but that range was 0.5 to 1.6, and it predicted the changes between one laboratory's films no better than assuming none. In–Zn and In–Ga–Zn oxides read 0.45 to 0.75, and no oxide of Hf or Zr could be checked. Other temperatures are nearly unchecked, and the cold values can be much lower still, as Si₃N₄'s was at 100 K.", "cautions": ["Some of these results are doubtful; see the notes after them."], "at_300_k_w_per_m_k": 0.894, "along_x_y_and_z_at_300_k_w_per_m_k": [0.874, 0.885, 0.923], "by_temperature_w_per_m_k": {"100 K": 0.448, "150 K": 0.623, "200 K": 0.745, "250 K": 0.831, "300 K": 0.894, "400 K": 0.977, "500 K": 1.03, "600 K": 1.06}, "notes_on_the_results": {"cautions": ["In this cell, some interpolated modes away from Γ are imaginary, and are left out."]}}, "dielectric_response": {"method": "Perturbation theory in r²SCAN+rVV10 by our DFT code, on a shifted 2×2×2 mesh, with the ions' part from the harmonic modes at Γ. One soft mode can dominate that part in a cell.", "known_error": "These weren't themselves checked against measurements. In 356 oxide cells both constants were a median 2% above those of a method in VASP, whose static constant erred by about 25% against measured oxides. That one was 1.6 to 1.8 times too high for five of nine films with much La or Zr, and only 0.4 to 0.6 of the four highest measured constants, those of Nb₂O₅, SrTa₂O₆, LaLuO₃ and a bismuth borate.", "electronic_dielectric_constant": 3.13, "static_dielectric_constant": 12.1, "mean_born_charges_e": {"Al": 2.8, "N": -2.24, "O": -1.96, "Si": 3.09, "Y": 3.68}}, "run_times": ["r²SCAN+rVV10 relaxation, perturbation theory with a field and Allen–Feldman sums in our DFT code (99 atoms): 442 s on 16 vCPUs (AMD EPYC)."]}